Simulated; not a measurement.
{"formula": "Y3PdAg2", "space_group": "P4/mmm", "property": "orbital make-up of the electronic states", "method": {"name": "r²SCAN, with Löwdin's projections of the states", "program": "our DFT code", "known_error": "In our tests on 61 crystals, our DFT code and VASP agreed within 0.05 eV on a centre and 1 point on a share nine times in ten, but another choice of orbitals often changes a share by 10 to 60% of itself, and typically moves a centre by 0.1 eV, or by 0.3 for an early metal's d and 0.7 for a metal's p."}, "notes": ["Our DFT code projects the states on free atoms' orbitals, made orthogonal by Löwdin's method, and our own script averages over energy, so counts and shares are approximate.", "A shell's centre is the mean energy of the middle 80% of its filled states, over all its element's atoms, and its marks are the means around their 10% and 90% points. Its count includes its share of the bonds, so a formally empty shell has one too.", "Energies are from the Fermi level, and states are counted down to −12 eV, or −17 for Y 4d. A shell may have gaps between its marks, so its centre is a mean and needn't be a level. Weight in a distant band can pull a mark far out, and the centre too.", "Densities of states are of both spins, and are converged to about 5%, except beside narrow peaks and in dips. Those at the Fermi level are averaged over about 0.1 eV, so beside a steep edge they take in its tail.", "The rest of the states lies in shells that aren't named, such as most elements' outer s, or in no orbital, as between the atoms. Most metals' empty p shells aren't projected on, so their neighbours' counts and shares take in part of that weight.", "The d shell of Y is wide enough to take in part of the neighbours' states, so its weight in the filled states and at the Fermi level can be too high."], "structure": {"cell": {"a": 3.577, "c": 10.797}, "sites": [["Y", "1a", 0, 0, 0], ["Y", "2g", 0, 0, 0.3425], ["Pd", "1d", 0.5, 0.5, 0.5], ["Ag", "2h", 0.5, 0.5, 0.1695]], "relaxed_in": "r²SCAN", "starting_structure": "a calculated one from the Alexandria database"}, "values": {"filled_shells": {"Y 4d": {"electrons_per_atom": 2.1, "centre_eV": -2.01, "lower_mark_eV": -4.9, "upper_mark_eV": -0.2}, "Pd 4d": {"electrons_per_atom": 9.3, "centre_eV": -3.31, "lower_mark_eV": -3.9, "upper_mark_eV": -2.4}, "Ag 4d": {"electrons_per_atom": 9.7, "centre_eV": -5.26, "lower_mark_eV": -5.6, "upper_mark_eV": -4.7}}, "states_at_the_fermi_level_per_eV_per_atom": 0.68, "mean_states_per_eV_per_atom_in_ranges_from_the_fermi_level": {"−1.5 to 0 eV": 0.54, "−0.3 to 0 eV": 0.68, "0 to 0.3 eV": 0.62, "0 to 1.5 eV": 0.83}, "shares_at_the_fermi_level_percent": {"Y 4d": 63, "Pd 4d": 5, "Ag 4d": 3, "the rest": 29}, "states_at_the_fermi_level_per_eV_per_atom_of_its_element": {"Y 4d": 0.85, "Pd 4d": 0.22, "Ag 4d": 0.07}}, "ground_state": {"method": "r²SCAN", "program": "our DFT code", "energy_above_hull_meV_per_atom": 14, "magnetic_order": "none"}, "notes_on_the_results": {"notes": ["Within 1.5 eV of the Fermi level the density of states, per eV and atom and averaged over about 0.1 eV, is highest (1.26) at +1.05 eV. It stays above half of that from +0.33 to +1.23 eV. Within 1.5 eV of the Fermi level it is lowest (0.25) at the lower end of that range."]}, "run_times": {"this_property": ["Our DFT code, r²SCAN single point with density of states (6 atoms, 400 k-points, 1,944-point k-mesh for the density of states): 37 s on 4 vCPUs (AMD EPYC)."]}}